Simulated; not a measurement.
{"formula": "Eu2ZnGe2OS6", "space_group": "P-42_1m", "property": "the gap and the moments in a hybrid functional", "method": {"name": "a hybrid functional, starting from the crystal as relaxed in r²SCAN", "program": "our DFT code", "settings": {"hybrid": "B3LYP"}, "run_in": "B3LYP", "as_run": ["Our DFT code calculated the crystal as relaxed in r²SCAN, with no atom moved and in its magnetic order, in B3LYP, which has 20% exact exchange at every range, with parameters fitted to molecules."], "in_general": "Bands and any moments are made self-consistent in the hybrid from the ground state's magnetic order, with atoms held and without spin–orbit coupling. The less a crystal screens, the more exact exchange it needs. In our tests against 125 nonmagnetic solids' measured gaps, HSE06 was mostly nearer where PBE0 gave under 5 eV, which averaged 0.5 too wide. PBE0 was nearer above. Beyond 6.5 eV both fell short. Our DFT code gives the levels and the moments, and our own scripts find the band edges among them.", "caveats": ["With divalent europium a hybrid's gap can depend on the code. In HSE06, on the same structures of 18 such crystals, VASP's gap was 6 to about 75% narrower than that of our DFT code, with a median of 13%. The difference was mostly about 0.2 eV, so it matters most in narrow gaps. Our DFT code is probably nearer to HSE06's own result, since its all-electron and PAW gaps agreed within 3% in three such crystals, though no independent code has confirmed that."]}, "notes": ["Our DFT code calculated the crystal as relaxed in r²SCAN, with no atom moved and in its magnetic order, in B3LYP, which has 20% exact exchange at every range, with parameters fitted to molecules."], "structure": {"cell": {"a": 9.369, "c": 6.147}, "sites": [["Eu", "4e", 0.8429, 0.6571, 0.0008], ["Ge", "4e", 0.8726, 0.3726, 0.5791], ["Zn", "2b", 0.5, 0.5, 0.5], ["S", "8f", 0.6742, 0.4371, 0.7492], ["S", "4e", 0.8657, 0.3657, 0.2279], ["O", "2c", 0, 0.5, 0.7006]], "relaxed_in": "r²SCAN", "starting_structure": "a measured one from the Crystallography Open Database"}, "values": {"band_gap_by_B3LYP_in_eV": 1.94}, "notes_on_the_results": {"notes": ["Band gap (B3LYP): 1.94 eV, indirect, from Z to Γ. Both edges belong to the majority spin. The least direct gap within one spin is 1.98 eV, at Γ. r²SCAN's own gap is 0.15 eV, and its least direct gap within one spin is 0.17 eV. With divalent europium this gap depends on the code: VASP's is usually narrower than our DFT code's.", "Moments in B3LYP: Eu 6.85 (6.81 before) μB, with a net moment of 14.00 μB per formula unit."]}, "run_times": {"this_calculation": ["Our DFT code, B3LYP single point (24 atoms, 16 k-points, spin-polarised): 1.8 min on 16 vCPUs (AMD EPYC).", "Our DFT code, B3LYP single point with band energies, 2 runs (24 atoms, 16 k-points, spin-polarised): 2.2 min (bands at 2 k-points) and 3.1 min (bands at 3 k-points) on 16 vCPUs.", "Together these used 1.9 vCPU-hours."]}}